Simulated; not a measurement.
{"material": "amorphous Ta₂O₅", "defect": "Ni in place of Ta", "method": "These results are calculated by density functional theory, in the hybrid HSE06 unless a key names another functional. The film is modelled by 6 periodic cells, with no surface, which were chosen from 8 for a low energy and a wide gap. First the learned potential PET-MAD-S 1.6 quenched them from the melt at about 70 K/ps, with springs to keep hot anions from pairing. r²SCAN then aged each by keeping whichever of over 100 local disturbances lowered it, and r²SCAN+rVV10 relaxed it to zero stress. Plain r²SCAN then relaxed its atoms once more. Each site is a random Ta atom of a cell. The film only relaxes about the defect, and isn't melted or annealed with it, so an impurity that was there during growth may be bonded otherwise. Our plane-wave PAW DFT code relaxed each charge at fixed volume and spin, first in r²SCAN (500 eV) from distorted starts and from the neighbouring charges' structures, and then in HSE06 (450 eV) from the best of those, at Γ. Spin–orbit coupling and zero-point motion are left out. Charged cells have Kumagai and Oba's correction, and vertical levels that of Gake et al., both in our own code, with the film's dielectric constants from perturbation theory in r²SCAN, at Γ in one to three of its cells.", "known_error": "In our tests, mostly on vacancies, H and main-group guests in oxides and nitrides, a site's thermodynamic level in HSE06 moved by 0.05 eV in VASP at the same structures (root mean square), by 0.2 in a cell four times as large, and by 0.2 with 60% more starts, which moved a mean of six sites by 0.1. Most hardly moved, and a few by 1 eV or more. Those starts moved HSE06's vertical levels by 0.4 eV, and formation energies in both HSE06 and r²SCAN by 0.2, apart from two sites in Si₃N₄. Where we compared them, HSE06's gaps of such cells lay from about 1.5 eV under measured ones (SiO₂ and AlN) to about 1 over (Nb₂O₅), so whether a level near an edge is in a real film's gap isn't settled.", "check_against_measurements": "In HSE06, eleven vertical levels in amorphous oxides were 0.9 eV from measured absorption, photoemission and detrapping energies (root mean square), which misses our bar of 0.6, though an absorption also has the attraction that these leave out. The error in a change was 1.2 eV, against 2.1 for predicting none. HSE06's thermodynamic levels in two silicate glasses failed against redox potentials in melts: under 80% of pairs were in order, and changes were worse than predicting none. A melt compensates each charge and these cells don't, and the errors follow the defect's charge, by about 1 eV for each unit.", "definitions": "A level is the Fermi level at which two relaxed charges are equal in energy, whatever barrier lies between them. A vertical level keeps the atoms of its first charge, and has no attraction between electron and hole. Each method's edges are its own highest filled and lowest empty levels of the same cell with nothing added. They can be tail states, and they and the film's own traps can lie on the miscoordinated atoms that a fast quench leaves. U is the level at which a charge gains an electron less that at which it loses one. It is given only at sites where every carrier is on or beside the defect, and the spin on the Ni changes in both steps with no bond between anions made or broken, so its mean needn't be the difference of the mean levels. A carrier counts as spread if under about half of it lies in a sphere of 15 atoms' volume. So small a cell can't hold a shallow, hydrogen-like state. A state with no unpaired electron is spin-restricted. Each method has its own state of each charge, which is the lowest that it found, except that one with a spread carrier has to be 0.7 eV lower to count, and one with a carrier trapped elsewhere 0.5 eV. Charges that weren't tried can be lower, as the film itself can trap further carriers. A bond is any contact within 0.45 Å of the covalent radii's sum that no third atom bridges at over 80°. Formation energies have the Fermi level at the method's own valence edge, and exchange atoms with fcc Ni and bcc Ta. They leave out what the glass itself gained, where undoing the defect shows a gain. If the Ni held all the change, its formal valence would be the charge plus 5. An atom's spin or share is that in its Voronoi cell.", "charges_tried": ["0", "−1", "−2", "−3", "−4"], "site": "4 of 6", "place_angstrom": [2.96, 10.22, 8.42], "bonds_of_the_Ta_that_was_there_in_r2scan": "O at 1.81, O at 1.90, O at 1.92, O at 1.99, O at 2.00 Å", "the_host_cells_atoms_by_number_of_bonds_in_r2scan": {"O": {"2": 60, "3": 15}, "Ta": {"4": 1, "5": 14, "6": 14, "7": 1}}, "structure_before_relaxing_made_from_the_r2scan_host": {"lattice_angstrom": [[11.385, -0.149, 0.019], [-0.15, 11.592, -0.033], [0.018, -0.032, 11.585]], "positions_angstrom": {"O1": [10.08, 2.67, 7.03], "O2": [6.6, 0.81, 3.03], "O3": [1.36, 6.99, 7.25], "O4": [3.78, 0.42, 7.86], "O5": [0.48, 7.33, 9.8], "O6": [8.26, 4.22, 11.68], "O7": [0.49, 2.14, 9.58], "O8": [6.89, 9.37, 9.47], "O9": [7.6, 3.61, 7.08], "O10": [2.51, 10.36, 0.51], "O11": [4.69, 9.65, 7.81], "O12": [7.02, 8.35, 1.96], "O13": [11.04, 9.82, 5.12], "O14": [7.84, -1.3, 3.63], "O15": [6.18, 9.3, 5.57], "O16": [6.3, 3.47, 1.63], "O17": [4.39, 12.11, 4.33], "O18": [3.3, 6.65, 11.03], "O19": [7.62, 5.57, 5.23], "O20": [2.9, 8.93, 9.8], "O21": [3.16, 3.26, 3.51], "O22": [10.96, 4.2, 2.57], "O23": [5.86, 11.61, 6.14], "O24": [5.0, 9.76, 3.15], "O25": [5.49, 5.91, 6.39], "O26": [0.71, 3.21, 4.6], "O27": [2.99, 5.38, 8.45], "O28": [10.39, 6.23, 0.28], "O29": [1.05, 8.03, 0.74], "O30": [7.23, 1.32, 10.94], "O31": [9.91, 0.61, 10.91], "O32": [1.83, 5.92, 3.08], "O33": [3.13, 7.97, 2.15], "O34": [2.7, 1.44, 5.53], "O35": [10.83, 11.57, 8.2], "O36": [8.93, 3.02, 9.53], "O37": [5.44, 6.15, 1.56], "O38": [9.92, 4.56, 5.12], "O39": [10.57, 9.06, 7.38], "O40": [4.81, 8.71, 12.05], "O41": [4.74, -0.13, -0.85], "O42": [8.76, 2.34, 4.22], "O43": [1.4, 4.73, 10.34], "O44": [5.26, 4.44, 10.68], "O45": [5.44, 7.28, 4.06], "O46": [7.19, 8.03, 7.38], "O47": [10.53, 6.99, 5.65], "O48": [8.61, 5.39, 2.57], "O49": [8.7, 2.24, 1.59], "O50": [7.46, 10.57, 0.38], "O51": [10.63, 3.26, 0.09], "O52": [1.69, 3.47, 1.33], "O53": [5.51, 6.9, 9.08], "O54": [4.97, 2.94, 6.67], "O55": [10.93, 4.89, 8.23], "O56": [8.29, 5.77, 8.56], "O57": [1.56, 8.15, 4.63], "O58": [6.59, 11.63, 8.61], "O59": [1.82, 9.71, 7.11], "O60": [1.99, 11.42, 9.68], "O61": [3.05, 2.33, 10.8], "O62": [9.18, 7.98, 10.01], "O63": [1.12, 0.97, 0.16], "O64": [9.67, 8.7, 1.1], "O65": [7.14, 6.5, 11.04], "O66": [0.72, 9.73, 2.76], "O67": [3.63, 1.03, 1.75], "O68": [6.24, 3.42, 4.28], "O69": [1.26, 0.86, 3.19], "O70": [10.63, 0.6, 5.22], "O71": [8.32, 10.63, 6.8], "O72": [10.82, 6.96, 3.08], "O73": [11.19, 9.85, 10.6], "O74": [8.25, 7.74, 4.51], "O75": [9.77, 11.05, 2.4], "Ta76": [10.14, 10.75, 6.67], "Ta77": [4.39, 1.2, 6.33], "Ta78": [9.17, 4.08, 8.09], "Ta79": [6.02, 10.81, 4.24], "Ta80": [3.07, 0.58, 0.01], "Ta81": [1.41, 4.15, 3.03], "Ta82": [7.3, 2.46, 2.95], "Ta83": [11.18, 10.98, 3.55], "Ta84": [1.27, 3.03, 11.06], "Ta85": [6.26, 4.25, 5.96], "Ta86": [4.24, 5.78, 9.75], "Ta87": [8.92, 2.14, 11.29], "Ta88": [6.42, 4.98, 0.48], "Ta89": [9.8, 4.78, 1.17], "Ta90": [3.02, 1.44, 3.56], "Ta91": [6.43, 11.18, 10.41], "Ta92": [1.08, 5.91, 8.8], "Ta93": [5.16, 7.96, 2.25], "Ta94": [10.33, 2.7, 5.2], "Ta95": [8.29, 9.75, 1.81], "Ta96": [1.19, 7.81, 2.8], "Ta97": [0.49, 8.29, 6.22], "Ta98": [10.72, 8.1, 11.14], "Ta99": [6.54, 9.98, 7.49], "Ta100": [7.51, 7.32, 9.38], "Ta101": [2.94, 8.55, 11.71], "Ta102": [0.22, 0.26, 10.04], "Ta103": [6.63, 7.31, 5.51], "Ta104": [9.4, 6.22, 4.26], "Ni105": [2.96, 10.22, 8.42]}}, "gap_in_hse06_ev": 5.05, "gap_in_r2scan_ev": 3.94, "levels": [{"charges": "0/−1", "above_valence_edge_in_hse06_ev": 1.81, "below_conduction_edge_in_hse06_ev": 3.24, "above_valence_edge_in_r2scan_ev": 0.88, "notes_on_hse06": ["Here the spin changes on the atoms beside the Ni, and hardly on the Ni itself."]}, {"charges": "−1/−2", "above_valence_edge_in_hse06_ev": 1.56, "below_conduction_edge_in_hse06_ev": 3.5, "above_valence_edge_in_r2scan_ev": 0.82, "notes_on_hse06": ["Here the spin changes on the atoms beside the Ni, and hardly on the Ni itself."]}, {"charges": "−2/−3", "above_valence_edge_in_hse06_ev": 2.16, "below_conduction_edge_in_hse06_ev": 2.89, "above_valence_edge_in_r2scan_ev": 1.86}, {"charges": "−3/−4", "above_valence_edge_in_hse06_ev": 5.12, "below_conduction_edge_in_hse06_ev": -0.06, "above_valence_edge_in_r2scan_ev": 4.12, "notes_on_hse06": ["Here it lies above the conduction edge, so charge −4 is at best metastable."]}, {"charges": "0/−2", "above_valence_edge_in_hse06_ev": 1.68, "below_conduction_edge_in_hse06_ev": 3.37, "above_valence_edge_in_r2scan_ev": 0.85}], "vertical_levels": [{"from_charge": "0", "to_charge": "−1", "above_valence_edge_in_hse06_ev": 3.15, "below_conduction_edge_in_hse06_ev": 1.9}, {"from_charge": "−1", "to_charge": "0", "above_valence_edge_in_hse06_ev": -0.05, "below_conduction_edge_in_hse06_ev": 5.1, "notes_on_hse06": ["Here it lies within the valence band."]}, {"from_charge": "−1", "to_charge": "−2", "above_valence_edge_in_hse06_ev": 3.25, "below_conduction_edge_in_hse06_ev": 1.8}, {"from_charge": "−2", "to_charge": "−3", "above_valence_edge_in_hse06_ev": 3.45, "below_conduction_edge_in_hse06_ev": 1.6}, {"from_charge": "−3", "to_charge": "−2", "above_valence_edge_in_hse06_ev": 0.97, "below_conduction_edge_in_hse06_ev": 4.08}, {"from_charge": "−4", "to_charge": "−3", "above_valence_edge_in_hse06_ev": 3.52, "below_conduction_edge_in_hse06_ev": 1.53}], "u_by_charge_in_hse06_ev": {"−3": 2.95}, "states_in_hse06": [{"charge": "0", "unpaired_electrons": 1, "carriers": "on or beside the defect", "lowest_of_the_charges_tried_at_fermi_levels": "below 1.68 eV", "formation_energy_in_r2scan_ev": 10.84, "bonds_of_the_added_Ni": "O at 1.79, O at 1.80, O at 1.82, O at 1.92, O at 1.95 Å", "new_bonds_between_anions": ["O20–O60 at 1.41 Å"], "atoms_with_most_spin": [{"atom": "Ni105", "spin": 0.97}], "other_minima": [{"uncorrected_energy_over_this_in_hse06_ev": 0.54, "unpaired_electrons": 3}, {"uncorrected_energy_over_this_in_hse06_ev": 0.64, "unpaired_electrons": 1}, {"uncorrected_energy_over_this_in_hse06_ev": 0.74, "unpaired_electrons": 5}, {"uncorrected_energy_over_this_in_hse06_ev": 0.8, "unpaired_electrons": 3}, {"uncorrected_energy_over_this_in_hse06_ev": 0.9, "unpaired_electrons": 5}, {"uncorrected_energy_over_this_in_hse06_ev": 0.91, "unpaired_electrons": 1}], "unpaired_electrons_tried_in_either_method": [1, 3, 5], "starts": {"HSE06": 10, "r²SCAN": 27}, "largest_force_ev_per_angstrom": 0.038, "relaxed_positions_of_atoms_that_moved_over_0.15_angstrom": {"O1": [10.01, 2.42, 7.0], "O2": [6.68, 0.93, 3.09], "O3": [1.54, 7.16, 7.51], "O4": [3.89, 0.52, 7.95], "O5": [0.33, 7.15, 9.92], "O6": [8.14, 4.13, 11.3], "O7": [0.65, 1.97, 9.57], "O10": [2.52, 10.37, 0.69], "O16": [6.1, 3.3, 1.39], "O18": [3.09, 7.1, 10.53], "O20": [2.4, 9.51, 9.86], "O21": [2.99, 3.31, 3.51], "O22": [10.73, 4.28, 2.61], "O26": [0.57, 3.18, 4.53], "O27": [3.04, 5.23, 8.45], "O28": [10.17, 6.17, 0.41], "O32": [1.76, 5.85, 2.92], "O36": [9.05, 2.99, 9.27], "O38": [9.9, 4.53, 5.67], "O39": [10.74, 9.12, 7.48], "O41": [4.77, -0.17, -0.7], "O42": [8.75, 2.57, 4.09], "O43": [1.54, 4.68, 10.41], "O44": [5.09, 4.65, 10.86], "O47": [10.68, 7.02, 6.06], "O48": [8.0, 4.98, 2.06], "O49": [8.69, 2.41, 1.41], "O51": [10.6, 3.26, -0.06], "O52": [1.44, 3.25, 1.37], "O53": [5.59, 6.75, 8.94], "O55": [11.14, 4.78, 8.18], "O56": [8.45, 5.78, 8.48], "O59": [2.02, 9.86, 7.02], "O60": [2.08, 10.88, 9.77], "O63": [1.18, 0.81, 0.1], "O68": [6.24, 3.58, 4.12], "O69": [1.31, 0.74, 3.3], "O72": [10.78, 6.89, 3.35], "O74": [8.42, 7.83, 4.73], "Ta78": [9.32, 4.1, 7.83], "Ta80": [3.17, 0.58, 0.18], "Ta81": [1.24, 4.11, 2.97], "Ta82": [7.26, 2.62, 2.76], "Ta87": [8.79, 2.24, 11.03], "Ta89": [9.62, 4.59, 1.1], "Ta96": [1.17, 7.75, 2.94], "Ta97": [0.88, 8.58, 6.46], "Ta98": [10.63, 7.97, 11.21], "Ta101": [2.83, 8.57, 11.87], "Ta102": [0.06, 0.15, 10.16], "Ta104": [9.65, 6.36, 4.79], "Ni105": [3.23, 10.46, 8.42]}}, {"charge": "−1", "unpaired_electrons": 2, "carriers": "on or beside the defect", "formation_energy_in_r2scan_ev": 11.72, "correction_included_in_hse06_ev": 0.19, "bonds_of_the_added_Ni": "O at 1.82, O at 1.83, O at 1.85, O at 1.85, O at 2.07 Å", "atoms_with_most_spin": [{"atom": "O59", "spin": 1.02, "from_the_added_atom_angstrom": 2.1, "bonds": "Ni at 2.07, Ta at 2.16 Å"}, {"atom": "Ni105", "spin": 0.95}], "other_minima": [{"uncorrected_energy_over_this_in_hse06_ev": 0.22, "unpaired_electrons": 2, "carriers": "some trapped elsewhere in the film"}, {"uncorrected_energy_over_this_in_hse06_ev": 0.25, "unpaired_electrons": 4}, {"uncorrected_energy_over_this_in_hse06_ev": 0.57, "unpaired_electrons": 4, "carriers": "some trapped elsewhere in the film"}, {"uncorrected_energy_over_this_in_hse06_ev": 0.89, "unpaired_electrons": 0}], "unpaired_electrons_tried_in_either_method": [0, 2, 4], "starts": {"HSE06": 5, "r²SCAN": 27}, "largest_force_ev_per_angstrom": 0.03, "relaxed_positions_of_atoms_that_moved_over_0.15_angstrom": {"O17": [4.29, 12.0, 4.37], "O39": [10.79, 9.14, 7.44], "Ni105": [3.13, 10.39, 8.64]}}, {"charge": "−2", "unpaired_electrons": 1, "carriers": "on or beside the defect", "lowest_of_the_charges_tried_at_fermi_levels": "above 1.68 eV and below 2.16 eV", "formation_energy_in_r2scan_ev": 12.54, "correction_included_in_hse06_ev": 0.49, "bonds_of_the_added_Ni": "O at 1.84, O at 1.84, O at 1.84, O at 1.84, O at 2.02 Å", "atoms_with_most_spin": [{"atom": "Ni105", "spin": 0.94}], "other_minima": [{"uncorrected_energy_over_this_in_hse06_ev": 0.29, "unpaired_electrons": 3}], "unpaired_electrons_tried_in_either_method": [1, 3], "starts": {"HSE06": 2, "r²SCAN": 19}, "largest_force_ev_per_angstrom": 0.043, "relaxed_positions_of_atoms_that_moved_over_0.15_angstrom": {"O6": [8.24, 4.07, 11.38], "O9": [7.72, 3.63, 6.98], "O16": [6.2, 3.35, 1.5], "O22": [10.81, 4.29, 2.5], "O26": [0.62, 3.08, 4.41], "O36": [8.99, 2.84, 9.37], "O39": [10.72, 9.14, 7.45], "O44": [5.34, 4.53, 10.79], "O47": [10.6, 7.1, 5.93], "O48": [8.14, 5.2, 2.02], "O54": [5.11, 2.9, 6.61], "O59": [2.01, 9.76, 7.14], "O68": [6.26, 3.56, 4.16], "Ta81": [1.29, 4.16, 2.95], "Ta88": [6.6, 5.02, 0.64], "Ta89": [9.71, 4.71, 1.02], "Ta97": [0.86, 8.58, 6.41], "Ta104": [9.64, 6.44, 4.61], "Ni105": [3.17, 10.43, 8.65]}}, {"charge": "−3", "unpaired_electrons": 2, "carriers": "on or beside the defect", "lowest_of_the_charges_tried_at_fermi_levels": "above 2.16 eV", "formation_energy_in_r2scan_ev": 14.4, "correction_included_in_hse06_ev": 0.92, "bonds_of_the_added_Ni": "O at 1.95, O at 1.97, O at 1.99, O at 2.00, O at 2.01 Å", "atoms_with_most_spin": [{"atom": "Ni105", "spin": 1.76}], "unpaired_electrons_tried_in_either_method": [0, 2], "starts": {"HSE06": 3, "r²SCAN": 18}, "largest_force_ev_per_angstrom": 0.012, "relaxed_positions_of_atoms_that_moved_over_0.15_angstrom": {"O2": [6.51, 0.91, 3.1], "O6": [8.24, 4.08, 11.38], "O9": [7.72, 3.65, 6.98], "O16": [6.19, 3.36, 1.5], "O18": [3.32, 6.6, 11.19], "O22": [10.81, 4.28, 2.5], "O26": [0.61, 3.08, 4.42], "O34": [2.76, 1.66, 5.53], "O36": [8.98, 2.84, 9.37], "O44": [5.36, 4.54, 10.78], "O47": [10.56, 7.05, 5.91], "O48": [8.14, 5.19, 2.04], "O54": [5.12, 2.98, 6.63], "O59": [1.93, 9.77, 7.03], "O68": [6.26, 3.6, 4.16], "Ta88": [6.6, 5.03, 0.64], "Ta89": [9.71, 4.71, 1.03], "Ta97": [0.8, 8.54, 6.37], "Ta104": [9.61, 6.42, 4.57], "Ni105": [3.08, 10.35, 8.52]}}, {"charge": "−4", "unpaired_electrons": 1, "carriers": "on or beside the defect", "formation_energy_in_r2scan_ev": 18.51, "correction_included_in_hse06_ev": 1.38, "bonds_of_the_added_Ni": "O at 1.89, O at 1.94, O at 1.96, O at 2.26 Å", "atoms_with_most_spin": [{"atom": "Ni105", "spin": 1.01}], "other_minima": [{"uncorrected_energy_over_this_in_hse06_ev": 0.12, "unpaired_electrons": 3, "carriers": "some trapped elsewhere in the film"}], "unpaired_electrons_tried_in_either_method": [1, 3], "starts": {"HSE06": 2, "r²SCAN": 19}, "largest_force_ev_per_angstrom": 0.014, "relaxed_positions_of_atoms_that_moved_over_0.15_angstrom": {"O2": [6.4, 1.02, 3.21], "O4": [3.98, 0.98, 8.1], "O10": [2.54, 10.19, 0.3], "O11": [4.71, 9.83, 7.73], "O14": [7.79, -1.09, 3.52], "O17": [4.19, 11.84, 4.34], "O18": [3.3, 6.32, 11.61], "O19": [7.75, 5.71, 5.45], "O20": [3.25, 8.04, 9.88], "O27": [2.95, 5.49, 8.63], "O37": [5.59, 6.15, 1.66], "O41": [4.83, -0.09, -0.73], "O43": [1.27, 4.66, 10.3], "O44": [5.23, 4.75, 10.68], "O54": [4.95, 3.03, 6.39], "O59": [1.78, 9.68, 6.96], "O67": [3.48, 0.87, 1.73], "O68": [6.43, 3.75, 4.19], "Ta80": [3.02, 0.45, -0.11], "Ta86": [4.06, 6.24, 9.9], "Ta97": [0.65, 8.43, 6.32], "Ta101": [2.97, 8.32, 11.73], "Ta104": [9.47, 6.3, 4.37], "Ni105": [3.03, 10.83, 7.77]}}]}